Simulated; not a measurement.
{"formula": "LaCoGe3", "space_group": "I4mm", "property": "sound speeds, the Debye temperature, and rough estimates of the thermal conductivity", "method": {"name": "Christoffel's equation for sound, starting from the crystal as relaxed in r²SCAN+rVV10", "program": "dft", "run_in": "r²SCAN+rVV10", "by_quantity": ["Debye temperature, longitudinal speed of sound, transverse speed of sound: r²SCAN+rVV10, from the elastic constants"], "in_general": "The elastic constants, from strained cells in the ground state's own method, give the speeds and the Debye temperature. Cahill's model gives the conductivity of a glass, and Slack's formula a rough one for the crystal, with no scattering calculated and the anharmonicity guessed from Poisson's ratio. In our test on 51 measured crystals, with r²SCAN's elastic constants, Slack's was typically off by a factor of 2.6, either way. The ground state's own program gives the stresses. Our own scripts fit the elastic constants to them, and apply the published formulas."}, "structure": {"cell": {"a": 4.326, "c": 9.813}, "sites": [["La", "2a", 0, 0, 0], ["Co", "2a", 0, 0, 0.335], ["Ge", "2a", 0, 0, 0.5679], ["Ge", "4b", 0, 0.5, 0.2421]], "relaxed_in": "r²SCAN+rVV10", "starting_structure": "a measured one from the Crystallography Open Database"}, "values": {"longitudinal_sound_speed_of_a_polycrystal_in_km/s": 5.02, "shear_sound_speed_of_a_polycrystal_in_km/s": 2.86, "Debye_mean_of_the_sound_speeds_in_km/s": 3.18, "highest_sound_speed_in_any_direction_in_km/s": 5.11, "lowest_sound_speed_in_any_direction_in_km/s": 2.75, "acoustic_impedance_of_a_polycrystal_in_MRayl": 37.7, "Debye_temperature_from_the_elastic_constants_in_K": 359, "least_lattice_thermal_conductivity_at_300_K_by_Cahill's_model_in_W/(m_K)": 0.78, "lattice_thermal_conductivity_at_300_K_by_Slack's_formula_in_W/(m_K)": null}, "notes_on_the_results": {"notes": ["Sound, from the elastic constants by the DFT code's r²SCAN+rVV10: in a polycrystal 5.02 km/s lengthwise and 2.86 in shear, from a bulk modulus of 107 GPa, a shear modulus of 61.7 GPa and a density of 7.52 g/cm³. Its acoustic impedance is 37.7 MRayl.", "The three waves' speeds in km/s are 5.10, 2.98 and 2.75 along a; 4.97, 2.75 and 2.75 along c. Over all directions they range from 2.75 to 5.11.", "Debye temperature: 359 K, from a mean speed of 3.18 km/s, which is over the single crystal's directions and weights the slowest waves most.", "Cahill's model gives 0.78 W/(m K) at 300 K for the conductivity that its lattice would have as a glass, which is roughly the least that it could have.", "In r²SCAN+rVV10 it is a metal, whose electrons carry and scatter heat, so Slack's estimate is left out."]}, "run_times": {"this_calculation": ["r²SCAN+rVV10 relaxation in a fixed cell for the elastic constants, 2 runs (5 atoms, 16×16×16 k-mesh, 5 steps): 2.5 to 3.8 min each on 16 vCPUs.", "r²SCAN+rVV10 relaxation in a fixed cell for the elastic constants, 2 runs (5 atoms, 16×16×16 k-mesh): 43 s (5 steps) and 82 s (6 steps) on one H100 GPU.", "Together these used 1.7 vCPU-hours and 2.1 min of an H100."]}}